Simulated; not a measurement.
{"formula": "SmScSi", "space_group": "I4/mmm", "property": "phonon-limited electrical resistivity", "method": {"name": "An attempt at harmonic phonons and their coupling to each spin's electrons by linear response in PBEsol, without spin–orbit coupling, and then at the Boltzmann equation with the spins held as they came out, whose result our own script scales to the converged plasma energies", "program": "our DFT code"}, "notes": ["Magnons and disorder of the spins are left out. They add to the resistivity and mix the two spins' currents, the more so the nearer the ordering temperature is, which isn't calculated here. The 4f electrons of Sm are held in the core, so their moments neither scatter the carriers here nor count in telling which spin is the majority.", "These numbers are for spins that are held in order, which can itself make directions differ. If the real crystal orders only below 300 K, or not at all, then at 300 K its current isn't polarised, and any disordered moments may scatter more than the phonons do.", "It's in PBEsol since we don't run r²SCAN's linear response on magnets.", "The remaining notes are on the crystal's structure and ground state.", "Sm is calculated as trivalent, with its 4f electrons held in the core, so their moment and levels are left out. Its PAW file is pslibrary's, regenerated with an added f projector that was set by agreement with VASP.", "r²SCAN can give a metal moments that are too large, or that the real one lacks, and can choose the wrong order."], "caution": "Some of these results are doubtful; see the notes after them.", "structure": {"cell": {"a": 4.26, "c": 15.724}, "sites": [["Sm", "4e", 0, 0, 0.1776], ["Sc", "4c", 0, 0.5, 0], ["Si", "4e", 0, 0, 0.3765]], "relaxed_in": "r²SCAN", "starting_structure": "a measured one from the Crystallography Open Database"}, "values": {"resistivity_300K_microohm_cm": null}, "measured": ["The measured Curie temperature is 270 K (quoted by Gupta and Suresh, arXiv:1408.3238, 2014). The calculation holds the 4f electrons of Sm in the core, and so leaves out their moments."], "ground_state": {"method": "r²SCAN", "program": "our DFT code", "energy_above_hull_meV_per_atom": 0, "magnetic_order_without_4f_moments": "ferromagnetic"}, "notes_on_the_results": {"notes": ["No value is given. PBEsol loses or turns 45% of its moments, so the response would be of another state than the ground state's. Either state may be the real one.", "Its moments change by 100% with the smearing and k-points of the linear response, so they are too fragile for it. The run's numbers follow all the same. They may be far off.", "Our DFT code relaxed the crystal again in PBEsol, starting from the ground state's magnetic order, where its volume is 3.7% smaller. The moments within its atoms' spheres are 49% below the ground state's, and its net moment is 0.58 μB per formula unit, against the ground state's 0.96. Linear response gave its harmonic phonons and their coupling to each spin's electrons, on a mesh that stands for a supercell 12 Å wide.", "With the spins held as they came out, the Boltzmann equation gives a perfect crystal 135 μΩ cm from phonons at 300 K, as the inverse of its mean conductivity. It is 142 in the plane of a and b, and 122 along c. The mean free path, weighted by the current, is 1.17 nm. That is so short that a real crystal's resistivity would begin to saturate.", "Carriers, in PBEsol: those of each spin have a plasma energy of 1.89 eV and 0.94 states per eV per atom, with λ = 0.80 and λ_tr = 0.86. λ_tr counts each collision by how much it turns the current.", "The two spins conduct alike along every direction, so the current isn't polarised.", "By Drude's formula, the resistivity is scaled from the plasma energies on the Fermi surface's mesh to the converged ones. On half as many points along each axis of that mesh, it differs by up to 5%. For any spin that carries much of the current, the full mesh's density of states is within 3% of the converged one. The phonons' own mesh wasn't refined. The phonons were calculated directly at none of the wavevectors that would double the primitive cell, so an instability there could be missed."], "on_the_method": {"known_error": "It leaves out magnons and disorder of the spins, and in our tests it gave 0.24 to 0.79 times the measured resistivities of seven magnets that are ordered at 300 K, and Fe's current a polarisation of 21%, against 77% measured in a film (arXiv:2412.20531), but no crystal in those tests has 4f moments. Those runs had passed the checks that this one failed."}}, "run_times": {"this_property": ["Our DFT code, PBEsol single point, 2 runs (6 atoms, spin-polarised): 6 s (64 k-points) and 27 s (800 k-points) on 4 vCPUs (AMD EPYC).", "Our DFT code, PBEsol relaxation (6 atoms, 288 k-points, spin-polarised, 5 steps): 50 s on 4 vCPUs (AMD EPYC).", "Our DFT code, PBEsol DFPT electron–phonon coupling with its ground state and Boltzmann resistivity (6 atoms, 243 k-points, 9-point q-mesh, 4,608-point fine k- and q-mesh, spin-polarised): 21 min on 16 vCPUs (AMD EPYC).", "Together these used 5.6 vCPU-hours."]}}